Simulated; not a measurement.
{"formula": "Ba2ZnO3", "space_group": "C2/c", "property": "a calculation that gave no result", "of": {"calculation": "a search for hops in a learned potential", "settings": {"ion": "O", "by": "interstitial"}}, "method": {"name": "a search for hops in a learned potential, for the crystal as relaxed in r²SCAN", "program": "UPET 0.3.1, and the DFT code"}, "notes": ["The remaining notes are on the crystal's structure and ground state.", "The gap in r²SCAN is typically 20 to 30% too narrow, by our tests."], "structure": {"cell": {"a": 5.849, "b": 11.374, "c": 12.585, "beta": 93.29}, "sites": [["Ba", "8f", 0.2336, 0.2051, 0.3474], ["Ba", "8f", 0.2409, 0.1037, 0.925], ["Zn", "8f", 0.2294, 0.4983, 0.8362], ["O", "4e", 0, 0.003, 0.25], ["O", "4e", 0, 0.4063, 0.25], ["O", "8f", 0.1818, 0.3297, 0.8669], ["O", "8f", 0.2271, 0.0985, 0.5352]], "relaxed_in": "r²SCAN", "starting_structure": "a measured one from the Crystallography Open Database"}, "ground_state": {"method": "r²SCAN", "program": "dft", "energy_above_hull_meV_per_atom": 0, "magnetic_order": "none"}, "notes_on_the_results": {"notes": ["No barrier is given for interstitial O, since the search in the learned potential failed to reach the saddle of a hop that may decide the barrier, and a second search, in PET-OMat, gave no sound path either. So DFT had no sound path to calculate. The search ran in the learned potential PET-MAD, in a supercell of 72 atoms that repeats every 10.5 Å, with the crystal's lattice held. The interstitial and its saddles were then relaxed again in a cell of 288 atoms (17.0 Å), whose energies are given. The potential has no notion of charge. The interstitial can rest in several forms. Form A is at (0.12, 0.39, 0.49), with 1 O at 1.45 Å. Form B, which is 0.02 eV higher, is at (0.10, 0.12, 0.50), with 1 O at 1.45 Å. Form C, which is 0.02 eV higher, is at (0.50, 0.37, 0.25), with 1 O at 1.47 Å. Form D, which is 0.05 eV higher, is at (0.15, 0.18, 0.12), with 1 O at 1.45 Å. Form E, which is 0.08 eV higher, is at (0.50, 0.02, 0.75), with 2 Zn at 2.01 Å and 1 O at 1.46 Å. Form F, which is 0.04 eV higher, is at (0.44, 0.10, 0.15), with 1 Zn at 1.93 Å and 1 O at 1.45 Å. Form H, which is 0.49 eV lower, is a pair of O atoms 2.63 Å apart that share one O1 site. Form G is as low. Energies are counted from the interstitial's lowest form. The interstitial's lowest hops are one from form A to form B, in which 2 atoms move together, by 0.99 and 0.85 Å, with its saddle at 0.56 eV (0.07 in the smaller cell); one from form F to form D, in which 2 atoms move together, by 1.11 and 1.03 Å, at 0.58 eV (0.19 in the smaller cell); one from form B to form E, in which 2 atoms move together, by 2.96 and 2.80 Å, at 0.68 eV (1.16 in the smaller cell); one from form A to form D, in which 2 atoms move together, by 3.62 and 1.03 Å, at 0.72 eV (1.23 in the smaller cell); one from form H to form C, of 0.80 Å along b, at 0.83 eV. Of 80 candidate hops, 16 were followed to a saddle. As the potential relaxes them, without DFT, the hops that it followed to a saddle cross the crystal along one line in the ac plane at 1.12 eV, which fails a check and may be far off. That figure doesn't count as a value. Halfway along, and roughly relaxed by the potential in the smaller cell, 3 hops whose saddles weren't reached lie at 0.34 eV, 0.64 eV and 0.94 eV. The search broke down there, so that is no result. Their bands had their highest images at 4.97 eV, 8.92 eV and 20.93 eV when given up, which is no result either. The search was then repeated with PET-OMat as the potential. As the potential relaxes them, without DFT, the hops that it followed to a saddle cross the crystal along a at 0.48 eV, which fails a check and may be far off. That figure doesn't count as a value. Halfway along, and roughly relaxed by the potential in the smaller cell, one hop whose saddle wasn't reached lies at 1.27 eV. The search broke down there, so that is no result. Its band had its highest image at 9.79 eV when given up, which is no result either. Every barrier, place, length and energy here, but the perfect crystal's, comes from structures that the learned potential relaxed and DFT didn't. Fixed settings of the search for hops, unless a run says otherwise: BFGS relaxes the defect's forms to 0.015 eV/Å or for 150 steps, whichever comes first. A band starts with 5 to 9 images between its ends, and has springs of 1 eV/Å² and the improved tangent. FIRE moves it to 0.3 eV/Å or for 25 steps, and then, with its top image climbing and looser limits for the others, to 0.04 eV/Å or for 80 steps. A band that passes a resting place is split there. A top image that hasn't settled is then moved on its own, by BFGS. A hop is given up if its ends relax to other places, if over 0.12 eV/Å is left on its top image, or if an atom jumps over 2.2 Å between images. In a larger cell BFGS relaxes each form and saddle to 0.01 eV/Å or for 110 steps, with a saddle kept from moving along its band. Any band still running 120 minutes into the search is stopped, and so is any relaxation at 180 minutes. Within one search, any second potential only recalculates the energies, with no atom moved, and its figures aren't given here."]}, "run_times": {"this_calculation": ["The learned potential PET-MAD, relaxations and nudged elastic bands for an interstitial's hops (73 atoms, at least 16 paths, minima and saddles relaxed again with 289 atoms): 2.1 h on 16 vCPUs (AMD EPYC).", "The learned potential PET-OMat, relaxations and nudged elastic bands for an interstitial's hops (73 atoms, at least 37 paths, minima and saddles relaxed again with 289 atoms): 2.1 h on 16 vCPUs (AMD EPYC).", "Together these used 67 vCPU-hours."]}}